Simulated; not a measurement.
{"formula": "Fe2PtCu", "space_group": "P4/mmm", "property": "plasma frequency and Fermi velocity", "method": {"name": "r²SCAN", "program": "The DFT code and BoltzTraP2 26.3.1", "known_error": "In our tests on 28 metals, its plasma frequencies missed the measured ones by 13% in the median and were mostly too high, most of all in the magnets Fe and FeSn, at 1.7 and 2.6 times the measured."}, "notes": ["BoltzTraP2 interpolated the bands from 855 irreducible k-points. The sums over the Fermi surface are at 300 K, without spin–orbit coupling. The plasma frequency is Drude's, unscreened. All electrons are taken to have one mean free path λ, which isn't calculated. Correlations that make electrons heavier are left out.", "These are the figures of the magnetic order that is given, and can change much with that order.", "The remaining notes are on the crystal's structure and ground state.", "r²SCAN puts the magnetic metals Cr, Fe and Co too low in energy beside many of their compounds, so one that has been made can seem unstable, most of all where that element is among its competing phases.", "r²SCAN can give a metal moments that are too large, or that the real one lacks, and can choose the wrong order."], "structure": {"cell": {"a": 3.651, "c": 3.853}, "sites": [["Fe", "2e", 0, 0.5, 0.5], ["Pt", "1a", 0, 0, 0], ["Cu", "1c", 0.5, 0.5, 0]], "relaxed_in": "r²SCAN", "starting_structure": "a calculated one from the Alexandria database"}, "values": {"plasma_frequency_eV": 5.99, "rms_fermi_velocity_1e5_m_per_s": 5.71, "resistivity_times_mean_free_path_1e-16_ohm_m2": 9.84, "lowest_plasma_frequency_eV": 5.41, "highest_plasma_frequency_eV": 6.26, "resistivity_times_mean_free_path_along_best_axis_1e-16_ohm_m2": 9.1, "resistivity_times_mean_free_path_along_worst_axis_1e-16_ohm_m2": 11.7, "spin_polarisation_of_current_percent": 44}, "ground_state": {"method": "r²SCAN", "program": "dft", "energy_above_hull_meV_per_atom": 27, "magnetic_order": "ferromagnetic"}, "notes_on_the_results": {"notes": ["The plasma frequency is 6.26 eV in the ab plane and 5.41 along c, with a root mean square of 5.99.", "The resistivity times λ is 9.10 × 10⁻¹⁶ Ω m² in the ab plane and 11.7 along c, with a harmonic mean of 9.84.", "The mean plasma frequency is 5.08 eV for the majority spin and 3.18 eV for the minority spin, which add in squares. In these sums the two spins have 0.10 and 0.44 states per eV and atom, with root-mean-square velocities of 11.2 and 3.36 × 10⁵ m/s. With one relaxation time, the current's spin polarisation is 44%, in favour of the majority spin."]}, "run_times": {"this_property": ["r²SCAN single point with band energies (4 atoms, 3,888 k-points, bands at 135 k-points, spin-polarised): 28 s on 4 vCPUs (AMD EPYC).", "r²SCAN single point with band energies, 5 runs (4 atoms, 3,888 k-points, spin-polarised): from 11 s to 15 s (both of those: bands at 320 k-points) on 16 vCPUs (AMD EPYC), summing to 64 s.", "BoltzTraP2, band interpolation and Boltzmann transport, 3 runs (4 atoms, 9 bands): from 13 s (135 irreducible k-points) to 27 s (855 irreducible k-points) on 4 vCPUs (AMD EPYC), summing to 54 s.", "Together these used 23 vCPU-minutes."]}}